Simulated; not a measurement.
{"material": "SrHf₀.₅Ti₀.₅O₃/Sr₀.₅Pb₀.₅TiO₃ on SrHf₀.₅Ti₀.₅O₃(001)", "family": "junctions of perovskite oxides", "design": {"substrate": "SrHf0.5Ti0.5O3", "face": "001", "first": "SrHf0.5Ti0.5O3", "second": "Sr0.5Pb0.5TiO3"}, "junction": "SrHf₀.₅Ti₀.₅O₃/Sr₀.₅Pb₀.₅TiO₃ on SrHf₀.₅Ti₀.₅O₃(001)", "structure": "perovskite", "substrate": "SrHf₀.₅Ti₀.₅O₃", "face": "(001)", "method": {"program": "dft", "version": "0.2.0 for most permittivities and relaxations of superlattices", "settings": "PAW at 520 eV. Each layer is relaxed in r²SCAN as a strained bulk crystal. Its band edges are those of a dielectric-dependent hybrid, which is PBE0 with its share of exact exchange set once to the inverse of the layer's electronic permittivity in r²SCAN. r²SCAN adds the shifts from a finer k-mesh and from spin–orbit coupling. The potentials at the atoms of an r²SCAN superlattice line up the two layers, whose middles are held while the interfaces relax, and the barriers are the mean of its two interfaces'."}, "check_against_measurements": {"summary": "The barrier for holes was compared with five measured junctions (Schafranek et al., 2011; Treske et al., 2015; Baniecki et al., 2017; Kim et al., 2019; Hoffmann et al., 2026), which are too few for a verdict. Two of the five are photoemission values that their authors think 0.3 and 0.4 eV too small, and two more junctions were left out since laboratories disagree. Its mean error was 0.58 eV in a value, more than the measured values' mean size of 0.34 eV, and 0.43 eV in a change between two junctions, which beats predicting no change (0.73 eV) only through one of the five. Two barriers calculated as 1.1 eV were measured as 0.16 and 0.30 eV, and one calculated as −0.54 eV as 0.15 eV. HSE06, which hadn't been chosen beforehand, did better on the same five, with 0.37 eV in a value and 0.16 eV in a change. The barrier for electrons did worse than predicting no change, with a mean error of 1.2 eV on six junctions, whose values were derived from valence offsets and gaps, or from tunnelling fits that their authors call underestimates (Kim et al., 2017 and 2019; Cho et al., 2021). Alloys and the gaps are unchecked.", "properties": {"barrier for holes": {"bar": "missed, with too few cases, an error in a change of 0.43 eV, against a bar of 0.35 and 0.73 for predicting no change, and an error in a value of 0.58 eV, against a bar of 0.17", "least_change_taken_as_resolved": "0.75 eV"}}, "failed": {"barrier for electrons": "an error in a change of 0.83 eV, against a bar of 0.13 and 0.27 for predicting no change"}}, "warnings": "An alloy is one small ordered cell, the interfaces are undoped, and the atoms don't vibrate. Whether a layer could be grown, or would relax its strain, separate or take another structure, is untested. Each bulk layer keeps a centre of inversion, so a ferroelectric is calculated unpolarised. The superlattice's free planes can polarise. In five junctions with a titanate, barring their moves in the plane changed the r²SCAN line-up by up to 0.05 eV. Relaxed in the DFT code's r²SCAN, eleven alloys' lattice constants lay from 0.1% below to 0.8% above the interpolated ones, so an alloy's strains can be out by that much. Two B cations in equal amounts are in rock-salt order, whose gap may be far from a random alloy's. The layers share an AO plane at one interface and a BO₂ plane at the other, and the barriers are the mean of the two. Those planes leave no charge even where the cations' valences differ, so any electron gas is left out.", "definitions": "The barrier for electrons is the second layer's conduction edge less the first's, and that for holes is the first's valence edge less the second's. Of the four methods, the last is the result, and the only one that the check against measurements speaks of. The substrate only sets the lattice in the plane. Strain is positive under tension, against a lattice that in an alloy is interpolated linearly between calculated ones.", "barriers_from_the_first_layer_into_the_second_eV": {"r²SCAN": {"electrons": -0.697, "holes": -0.666}, "HSE06": {"electrons": -0.718, "holes": -0.957}, "dielectric-dependent hybrid": {"electrons": -0.914, "holes": -1.184}, "that hybrid with spin–orbit coupling": {"electrons": -0.91, "holes": -1.195}}, "calculated_alignment": "straddling (type I)", "layers": [{"material": "SrHf₀.₅Ti₀.₅O₃", "is_an_ordered_model_of_an_alloy": true, "strains_along_the_cell_vectors_in_the_plane_percent": [0.0, 0.0], "principal_strains_in_the_plane_percent": [0.0, 0.0], "strain_along_the_growth_percent": -0.02, "mean_bonds_A": {"Hf–O": 2.069, "Ti–O": 1.965}, "mean_B_O_B_angles_degrees": {"in the plane": 164.8, "across the plane": 163.2}, "electronic_permittivity_r2scan": 4.75, "share_of_exact_exchange": 0.211, "orbitals_of_the_edges_r2scan": {"valence": {"O 2p": 0.992}, "conduction": {"O 2p": 0.022, "Hf 5d": 0.235, "Ti 3d": 0.742}}, "gap_eV": {"r²SCAN": 3.228, "HSE06": 4.367, "dielectric-dependent hybrid": 4.748, "that hybrid with spin–orbit coupling": 4.728}, "structure_before_relaxing_A": {"symbols": ["O", "O", "O", "O", "O", "O", "O", "O", "O", "O", "O", "O", "Hf", "Ti", "Ti", "Hf", "Sr", "Sr", "Sr", "Sr"], "cell": [[5.652, 0.0, 0.0], [0.0, 5.652, 0.0], [0.0, 0.0, 7.993]], "positions": [[1.2717, 1.5543, -0.199828], [4.0977, 1.2717, 0.199828], [1.5543, 4.3803, -0.199828], [4.3803, 4.0977, 0.199828], [0.282595, 0.0, 1.99825], [2.543405, 2.826, 1.99825], [1.2717, 1.5543, 4.196328], [4.0977, 1.2717, 3.796672], [1.5543, 4.3803, 4.196328], [4.3803, 4.0977, 3.796672], [-0.282595, 0.0, 5.99475], [3.108595, 2.826, 5.99475], [0.0, 0.0, 0.0], [2.826, 2.826, 0.0], [0.0, 0.0, 3.9965], [2.826, 2.826, 3.9965], [2.826, 0.0, 1.99825], [0.0, 2.826, 1.99825], [2.826, 0.0, 5.99475], [0.0, 2.826, 5.99475]]}, "structure_after_relaxing_A": {"symbols": ["O", "O", "O", "O", "O", "O", "O", "O", "O", "O", "O", "O", "Hf", "Ti", "Ti", "Hf", "Sr", "Sr", "Sr", "Sr"], "cell": [[5.652, 0.0, 0.0], [0.0, 5.652, 0.0], [-0.010442, 0.0, 7.991041]], "positions": [[1.331865, 1.55878, 7.77469], [4.090434, 1.337869, 0.216589], [1.551123, 4.314131, 7.774452], [4.309693, 4.09322, 0.216352], [0.291221, 0.03151, 2.050276], [2.529558, 2.85751, 1.945245], [1.259213, 1.488131, 4.21211], [4.163086, 1.26722, 3.779169], [1.478472, 4.38478, 4.211872], [4.382345, 4.163869, 3.778931], [5.350337, -0.03151, 5.940766], [3.112, 2.79449, 6.045796], [0.0, 0.0, 0.0], [2.826, 2.826, -0.0], [-0.005221, 0.0, 3.995521], [2.820779, 2.826, 3.995521], [2.840661, -0.074009, 1.99558], [-0.019882, 2.751991, 1.999941], [2.800897, 0.074009, 5.995461], [0.00944, 2.900009, 5.9911]]}}, {"material": "Sr₀.₅Pb₀.₅TiO₃", "is_an_ordered_model_of_an_alloy": true, "strains_along_the_cell_vectors_in_the_plane_percent": [1.95, 1.95], "principal_strains_in_the_plane_percent": [1.95, 1.95], "strain_along_the_growth_percent": -1.36, "mean_bonds_A": {"Ti–O": 1.98}, "mean_B_O_B_angles_degrees": {"in the plane": 173.7, "across the plane": 171.3}, "electronic_permittivity_r2scan": 6.56, "share_of_exact_exchange": 0.152, "orbitals_of_the_edges_r2scan": {"valence": {"O 2p": 0.75, "Pb 6s": 0.247}, "conduction": {"O 2p": 0.007, "Ti 3d": 0.993}}, "gap_eV": {"r²SCAN": 1.865, "HSE06": 2.691, "dielectric-dependent hybrid": 2.65, "that hybrid with spin–orbit coupling": 2.622}, "structure_before_relaxing_A": {"symbols": ["O", "O", "O", "O", "O", "O", "O", "O", "O", "O", "O", "O", "Ti", "Ti", "Ti", "Ti", "Sr", "Pb", "Sr", "Pb"], "cell": [[5.652, 0.0, 0.0], [0.0, 5.652, 0.0], [0.0, 0.0, 7.749768]], "positions": [[1.2717, 1.5543, -0.193754], [4.0977, 1.2717, 0.193754], [1.5543, 4.3803, -0.193754], [4.3803, 4.0977, 0.193754], [0.282586, 0.0, 1.937442], [2.543414, 2.826, 1.937442], [1.2717, 1.5543, 4.068638], [4.0977, 1.2717, 3.68113], [1.5543, 4.3803, 4.068638], [4.3803, 4.0977, 3.68113], [-0.282586, 0.0, 5.812326], [3.108586, 2.826, 5.812326], [0.0, 0.0, 0.0], [2.826, 2.826, 0.0], [0.0, 0.0, 3.874884], [2.826, 2.826, 3.874884], [2.826, 0.0, 1.937442], [0.0, 2.826, 1.937442], [2.826, 0.0, 5.812326], [0.0, 2.826, 5.812326]]}, "structure_after_relaxing_A": {"symbols": ["O", "O", "O", "O", "O", "O", "O", "O", "O", "O", "O", "O", "Ti", "Ti", "Ti", "Ti", "Sr", "Pb", "Sr", "Pb"], "cell": [[5.652, 0.0, 0.0], [0.0, 5.652, 0.0], [0.0, 0.0, 7.733123]], "positions": [[1.427085, 1.398858, 7.619365], [4.221596, 1.395533, 0.10136], [1.430404, 4.256467, 7.631763], [4.224915, 4.253142, 0.113758], [0.15455, 0.008105, 1.933281], [2.687504, 2.816943, 1.933281], [1.427085, 1.398858, 3.98032], [4.221596, 1.395533, 3.765201], [1.430404, 4.256467, 3.967922], [4.224915, 4.253142, 3.752804], [5.49745, -0.008105, 5.799843], [2.964496, 2.835057, 5.799843], [0.0, 0.0, 0.0], [2.826, 2.826, 0.0], [0.0, 0.0, 3.866562], [2.826, 2.826, 3.866562], [2.811349, 0.001114, 1.933281], [-0.040926, 2.827949, 1.933281], [2.840651, -0.001114, 5.799843], [0.040926, 2.824051, 5.799843]]}}], "superlattice": {"thicknesses_A": {"Sr₀.₅Pb₀.₅TiO₃": 21.3, "SrHf₀.₅Ti₀.₅O₃": 26.0}, "atoms_held": [1, 3, 6, 8, 11, 14, 17, 20, 23, 26, 29, 31, 34, 36, 39, 42, 45, 48, 51, 53, 56, 59, 63, 66, 70, 73, 76, 79, 82, 85, 89, 92, 95, 98, 102, 105, 108, 111, 115, 118], "structure_before_relaxing_A": {"symbols": ["O", "O", "O", "O", "O", "O", "O", "O", "O", "O", "O", "O", "O", "O", "O", "O", "O", "O", "O", "O", "O", "O", "O", "O", "O", "O", "O", "O", "O", "O", "O", "O", "O", "Ti", "Ti", "Ti", "Ti", "Ti", "Ti", "Ti", "Ti", "Ti", "Ti", "Ti", "Sr", "Sr", "Sr", "Pb", "Pb", "Pb", "Sr", "Sr", "Pb", "Pb", "Pb", "O", "O", "O", "O", "O", "O", "O", "O", "O", "O", "O", "O", "O", "O", "O", "O", "O", "O", "O", "O", "O", "O", "O", "O", "O", "O", "O", "O", "O", "O", "O", "O", "O", "O", "O", "O", "O", "O", "O", "Hf", "Hf", "Hf", "Ti", "Ti", "Ti", "Ti", "Ti", "Ti", "Ti", "Hf", "Hf", "Hf", "Sr", "Sr", "Sr", "Sr", "Sr", "Sr", "Sr", "Sr", "Sr", "Sr", "Sr", "Sr", "Sr"], "cell": [[5.652, 0.0, 0.0], [0.0, 5.652, 0.0], [-0.033936, 0.0, 47.236971]], "positions": [[1.393149, 1.398858, 47.123213], [1.427085, 1.398858, 7.619365], [1.427085, 1.398858, 15.352488], [4.221596, 1.395533, 7.834483], [4.221596, 1.395533, 15.567606], [1.396468, 4.256467, 47.135611], [1.430404, 4.256467, 7.631763], [1.430404, 4.256467, 15.364886], [4.224915, 4.253142, 7.846881], [4.224915, 4.253142, 15.580004], [0.15455, 0.008105, 1.933281], [0.15455, 0.008105, 9.666404], [0.15455, 0.008105, 17.399527], [2.687504, 2.816943, 1.933281], [2.687504, 2.816943, 9.666404], [2.687504, 2.816943, 17.399527], [1.427085, 1.398858, 3.98032], [1.427085, 1.398858, 11.713443], [1.427085, 1.398858, 19.446566], [4.221596, 1.395533, 3.765201], [4.221596, 1.395533, 11.498324], [4.221596, 1.395533, 19.231447], [1.430404, 4.256467, 3.967922], [1.430404, 4.256467, 11.701045], [1.430404, 4.256467, 19.434168], [4.224915, 4.253142, 3.752804], [4.224915, 4.253142, 11.485927], [4.224915, 4.253142, 19.21905], [5.49745, 5.643895, 5.799843], [5.49745, 5.643895, 13.532966], [2.964496, 2.835057, 5.799843], [2.964496, 2.835057, 13.532966], [2.964496, 2.835057, 21.266089], [-0.0, -0.0, -0.0], [-0.0, -0.0, 7.733123], [-0.0, -0.0, 15.466246], [2.826, 2.826, 7.733123], [2.826, 2.826, 15.466246], [-0.0, -0.0, 3.866562], [-0.0, -0.0, 11.599685], [-0.0, -0.0, 19.332808], [2.826, 2.826, 3.866562], [2.826, 2.826, 11.599685], [2.826, 2.826, 19.332808], [2.811349, 0.001114, 1.933281], [2.811349, 0.001114, 9.666404], [2.811349, 0.001114, 17.399527], [5.611074, 2.827949, 1.933281], [5.611074, 2.827949, 9.666404], [5.611074, 2.827949, 17.399527], [2.840651, 5.650886, 5.799843], [2.840651, 5.650886, 13.532966], [0.040926, 2.824051, 5.799843], [0.040926, 2.824051, 13.532966], [0.040926, 2.824051, 21.266089], [1.339697, 1.55878, 23.047497], [1.329255, 1.55878, 31.038538], [1.318813, 1.55878, 39.029579], [4.087824, 1.337869, 23.480437], [4.077382, 1.337869, 31.471478], [4.06694, 1.337869, 39.462519], [4.090434, 1.337869, 0.216589], [1.558955, 4.314131, 23.047259], [1.548513, 4.314131, 31.0383], [1.538071, 4.314131, 39.029341], [4.307083, 4.09322, 23.4802], [4.296641, 4.09322, 31.471241], [4.286199, 4.09322, 39.462282], [4.309693, 4.09322, 0.216352], [0.288611, 0.03151, 25.314124], [0.278169, 0.03151, 33.305165], [0.267727, 0.03151, 41.296206], [2.526948, 2.85751, 25.209093], [2.516506, 2.85751, 33.200134], [2.506064, 2.85751, 41.191175], [1.256603, 1.488131, 27.475958], [1.246161, 1.488131, 35.466999], [1.235719, 1.488131, 43.45804], [4.160476, 1.26722, 27.043017], [4.150034, 1.26722, 35.034058], [4.139592, 1.26722, 43.025099], [1.475862, 4.38478, 27.47572], [1.46542, 4.38478, 35.466761], [1.454978, 4.38478, 43.457802], [4.379735, 4.163869, 27.042779], [4.369293, 4.163869, 35.03382], [4.358851, 4.163869, 43.024861], [5.358169, 5.62049, 21.213573], [5.347727, 5.62049, 29.204614], [5.337285, 5.62049, 37.195655], [5.326843, 5.62049, 45.186696], [3.10939, 2.79449, 29.309644], [3.098948, 2.79449, 37.300685], [3.088506, 2.79449, 45.291726], [-0.00261, -0.0, 23.263848], [-0.013052, -0.0, 31.254889], [-0.023494, -0.0, 39.24593], [2.82339, 2.826, 23.263848], [2.812948, 2.826, 31.254889], [2.802506, 2.826, 39.24593], [2.826, 2.826, -0.0], [-0.007831, -0.0, 27.259369], [-0.018273, -0.0, 35.25041], [-0.028715, -0.0, 43.241451], [2.818169, 2.826, 27.259369], [2.807727, 2.826, 35.25041], [2.797285, 2.826, 43.241451], [2.838051, 5.577991, 25.259428], [2.827609, 5.577991, 33.250469], [2.817167, 5.577991, 41.24151], [5.629508, 2.751991, 25.263789], [5.619066, 2.751991, 33.25483], [5.608624, 2.751991, 41.245871], [2.808729, 0.074009, 21.268268], [2.798287, 0.074009, 29.259309], [2.787845, 0.074009, 37.25035], [2.777403, 0.074009, 45.241391], [0.00683, 2.900009, 29.254948], [-0.003612, 2.900009, 37.245989], [-0.014054, 2.900009, 45.23703]]}, "structure_after_relaxing_A": {"symbols": ["O", "O", "O", "O", "O", "O", "O", "O", "O", "O", "O", "O", "O", "O", "O", "O", "O", "O", "O", "O", "O", "O", "O", "O", "O", "O", "O", "O", "O", "O", "O", "O", "O", "Ti", "Ti", "Ti", "Ti", "Ti", "Ti", "Ti", "Ti", "Ti", "Ti", "Ti", "Sr", "Sr", "Sr", "Pb", "Pb", "Pb", "Sr", "Sr", "Pb", "Pb", "Pb", "O", "O", "O", "O", "O", "O", "O", "O", "O", "O", "O", "O", "O", "O", "O", "O", "O", "O", "O", "O", "O", "O", "O", "O", "O", "O", "O", "O", "O", "O", "O", "O", "O", "O", "O", "O", "O", "O", "O", "Hf", "Hf", "Hf", "Ti", "Ti", "Ti", "Ti", "Ti", "Ti", "Ti", "Hf", "Hf", "Hf", "Sr", "Sr", "Sr", "Sr", "Sr", "Sr", "Sr", "Sr", "Sr", "Sr", "Sr", "Sr", "Sr"], "cell": [[5.652, 0.0, 0.0], [0.0, 5.652, 0.0], [-0.033936, 0.0, 47.236971]], "positions": [[1.361196, 1.366905, 47.045008], [1.427085, 1.398858, 7.619365], [1.400996, 1.486118, 15.360639], [4.221596, 1.395533, 7.834483], [4.173171, 1.415124, 15.581088], [1.41171, 4.208596, 47.074275], [1.430404, 4.256467, 7.631763], [1.439009, 4.339747, 15.358253], [4.224915, 4.253142, 7.846881], [4.243135, 4.287243, 15.564247], [0.16408, -0.103076, 1.907412], [0.15455, 0.008105, 9.666404], [0.161617, 0.119068, 17.402034], [2.677778, 2.753747, 1.909151], [2.687504, 2.816943, 9.666404], [2.656406, 2.889614, 17.40192], [1.440621, 1.320471, 3.962537], [1.427085, 1.398858, 11.713443], [1.422571, 1.476743, 19.462459], [4.232931, 1.348697, 3.774463], [4.221596, 1.395533, 11.498324], [4.189907, 1.446271, 19.187742], [1.420122, 4.176199, 3.949463], [1.430404, 4.256467, 11.701045], [1.422032, 4.330373, 19.457242], [4.18908, 4.214276, 3.719849], [4.224915, 4.253142, 11.485927], [4.21002, 4.312372, 19.236345], [5.499451, 5.546712, 5.788369], [5.49745, 5.643895, 13.532966], [2.964452, 2.820851, 5.795851], [2.964496, 2.835057, 13.532966], [3.002661, 2.829979, 21.290717], [-0.014341, 0.165499, -0.067044], [0.0, 0.0, 7.733123], [-0.002779, -0.148648, 15.456451], [2.826, 2.826, 7.733123], [2.837465, 2.716029, 15.483078], [0.003003, 0.175737, 3.845112], [0.0, 0.0, 11.599685], [-0.009528, -0.172846, 19.325114], [2.828831, 2.944493, 3.847567], [2.826, 2.826, 11.599685], [2.857528, 2.71724, 19.357909], [2.809794, 0.128049, 1.906728], [2.811349, 0.001114, 9.666404], [2.809179, -0.113145, 17.39595], [5.648977, 3.102965, 1.923736], [5.611074, 2.827949, 9.666404], [5.692551, 2.570685, 17.386712], [2.844454, 5.719711, 5.801601], [2.840651, 5.650886, 13.532966], [0.028167, 2.996599, 5.808279], [0.040926, 2.824051, 13.532966], [0.067219, 2.633517, 21.236083], [1.333499, 1.562178, 23.107668], [1.329255, 1.55878, 31.038538], [1.311736, 1.562318, 39.039721], [4.083428, 1.332551, 23.466416], [4.077382, 1.337869, 31.471478], [4.057553, 1.327921, 39.458473], [4.231259, 1.349596, 0.050423], [1.597277, 4.342225, 23.131152], [1.548513, 4.314131, 31.0383], [1.542671, 4.317794, 39.044504], [4.292891, 4.100735, 23.491592], [4.296641, 4.09322, 31.471241], [4.292116, 4.083345, 39.463111], [4.218075, 4.206656, 0.094267], [0.270848, 0.045138, 25.325291], [0.278169, 0.03151, 33.305165], [0.236338, 0.036206, 41.312861], [2.546311, 2.83098, 25.218651], [2.516506, 2.85751, 33.200134], [2.525335, 2.849363, 41.200282], [1.249847, 1.489175, 27.483316], [1.246161, 1.488131, 35.466999], [1.174773, 1.53571, 43.449737], [4.152117, 1.247614, 27.065321], [4.150034, 1.26722, 35.034058], [4.08893, 1.216467, 43.09051], [1.488327, 4.387312, 27.469275], [1.46542, 4.38478, 35.466761], [1.495921, 4.431168, 43.433939], [4.394548, 4.143399, 27.048524], [4.369293, 4.163869, 35.03382], [4.393378, 4.12333, 43.084379], [5.433378, 5.781202, 21.232477], [5.350566, 5.608953, 29.20831], [5.337285, 5.62049, 37.195655], [5.41094, 5.592088, 45.249506], [3.109214, 2.794354, 29.314161], [3.098948, 2.79449, 37.300685], [3.01043, 2.789423, 45.297253], [0.010455, -0.06216, 23.289905], [-0.013052, 0.0, 31.254889], [-0.025223, -0.002152, 39.252272], [2.830614, 2.78811, 23.279822], [2.812948, 2.826, 31.254889], [2.806142, 2.821776, 39.247953], [2.826004, 2.959572, -0.020582], [-0.009781, -0.008041, 27.270828], [-0.018273, 0.0, 35.25041], [-0.016014, 0.002757, 43.267666], [2.821955, 2.817403, 27.265962], [2.807727, 2.826, 35.25041], [2.789609, 2.822906, 43.250648], [2.83785, 5.560941, 25.265033], [2.827609, 5.577991, 33.250469], [2.816452, 5.568292, 41.256936], [5.636431, 2.719157, 25.263226], [5.619066, 2.751991, 33.25483], [5.608961, 2.745964, 41.265249], [2.841568, -0.058859, 21.255351], [2.798051, 0.071997, 29.262494], [2.787845, 0.074009, 37.25035], [2.795612, 0.080311, 45.28376], [0.007892, 2.899742, 29.257299], [-0.003612, 2.900009, 37.245989], [-0.035582, 2.935774, 45.296596]]}}, "run_times": ["r²SCAN relaxation of a strained layer in the DFT code, 4 runs (20 atoms): 26 to 135 s each on 16 vCPUs (AMD EPYC, Intel Xeon).", "r²SCAN bands and permittivity of a strained layer in the DFT code, 2 runs (20 atoms): 79 to 84 s each on 16 vCPUs (AMD EPYC).", "r²SCAN, HSE06, dielectric-dependent hybrid and spin–orbit levels of a strained layer in the DFT code, 2 runs (20 atoms): 122 to 163 s each on 16 vCPUs (AMD EPYC).", "r²SCAN relaxation of the superlattice (120 atoms): 417 s on 16 vCPUs (AMD EPYC)."]}